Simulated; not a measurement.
{"formula": "MgNH", "space_group": "P6/m", "property": "point defect", "of": {"defect": "interstitial Mg"}, "method": {"name": "HSE06 supercell at one k-point, with the atoms held where r²SCAN left them after a search in PBEsol, and corrected for its size", "program": "VASP 6.6.1, with our DFT code for the band gap and the permittivities, and pydefect 0.10.1 for the correction"}, "notes": ["Charges from +2 to −2 were calculated, in a supercell of 108 atoms whose images lie 11.0 Å apart. There, at one mean-value k-point, away from Γ, VASP relaxed seven defect structures with PBEsol, and then, with r²SCAN, the best at each charge that the defect held. A relaxation stops, often at its first step in the second functional, once it is predicted to gain under 4 meV more in the first or 8 meV in the second, and that gain is counted. One that runs out of steps may have up to 50 meV left. The size correction (after Kumagai and Oba) uses a static permittivity of 5.3 to 7.4 by axis.", "Only its likeliest places were calculated, so a lower one may have been missed. Only the nearest neighbours are listed, so longer bonds may be left out.", "The remaining notes are on the crystal's structure and ground state.", "A real form can lie above another if it is made at high pressure or temperature. DFT can also misrank two forms, as r²SCAN puts rutile above anatase, and hcp Co above bcc.", "The gap in r²SCAN is typically 20 to 30% too narrow, by our tests."], "caution": "Some of these results are doubtful; see the notes after them.", "structure": {"cell": {"a": 11.551, "c": 3.683}, "sites": [["Mg", "6j", 0.0709, 0.4269, 0], ["Mg", "6k", 0.1342, 0.7181, 0.5], ["N", "6j", 0.1376, 0.632, 0], ["N", "6k", 0.0756, 0.3459, 0.5], ["H", "6j", 0.2377, 0.6649, 0], ["H", "6k", 0.0571, 0.2493, 0.5]], "relaxed_in": "r²SCAN", "starting_structure": "a measured one from the Crystallography Open Database"}, "values": {"host_band_gap_eV": 3.51, "stable_charges": [2, 1, 0], "transition_levels": [{"charges": "+2/+1", "above_valence_band_eV": 2.13, "below_conduction_band_eV": 1.38}, {"charges": "+1/0", "above_valence_band_eV": 2.25, "below_conduction_band_eV": 1.26}]}, "ground_state": {"method": "r²SCAN", "program": "our DFT code", "energy_above_hull_meV_per_atom": 6, "magnetic_order": "none"}, "notes_on_the_results": {"notes": ["VASP then ran HSE06 on four of the defect's structures and on the perfect cell, with the atoms held. Those are the states that were stable in r²SCAN or might become so, and the hybrid hasn't tested any other charge. The valence-band top is the perfect cell's highest level, moved by r²SCAN's step from its k-point to the true top, and the gap of 3.5 eV is HSE06's by our DFT code.", "As the Fermi level rises through the gap, the defect's charge goes from +2 to +1, then 0. (+2/+1) lies 2.13 eV above the valence-band top and 1.38 eV below the conduction-band bottom. (+1/0) lies 2.25 eV above the valence-band top and 1.26 eV below the conduction-band bottom. No negative state was found to be stable in the gap (though the crossing (0/−1) lies only 0.34 eV inside the conduction band).", "Counting from the valence-band top, the study from r²SCAN's energies, in the same gap, has (+2/+1) at 2.03 eV; (+1/0) at 2.44 eV.", "At a charge of +2, it has 5 N at 2.25 to 2.42 Å, 4 H at 2.52 to 2.59 Å and 2 Mg at 2.55 Å. At a charge of +1, with one unpaired electron and 45% of the atoms' spin on one Mg, it has 2 N at 2.20 Å and 2 H at 2.32 Å. At a charge of 0, it has 12 H at 3.19 to 3.22 Å.", "The charge +1 is stable by only 0.06 eV, which is within this method's error, so it may not be stable at all. HSE06 often makes so wide a gap too narrow, by a few tenths of an eV or, in the widest, by over 2 eV, so levels may lie further from one edge or both than is given, and one just inside the true gap may be missed.", "The remaining notes are on the crystal's structure and ground state.", "The crystal lies 6 meV per atom above another structure of this formula, one from our own calculations in space group Pnma."], "on_the_method": {"known_error": "This sort of defect wasn't checked systematically, but donors' levels deeper than 0.1 eV were 0.3 eV from measured ones on average, and anion vacancies' 0.5 eV."}}, "run_times": {"this_property": ["Our DFT code, r²SCAN single point (36 atoms, 24 k-points): 11 s on 4 vCPUs (Intel Xeon).", "Our DFT code, HSE06 single point with band energies (36 atoms, 24 k-points, bands at 4 k-points): 2.4 min on 16 vCPUs (Intel Xeon).", "Our DFT code, r²SCAN single point with band energies (36 atoms, 72 k-points, bands at 4 k-points): 7 s on 16 vCPUs (AMD EPYC).", "Our DFT code, r²SCAN DFPT Γ-point phonons, permittivity and Born charges with their ground state (36 atoms, 72 k-points, further k-points of its own for the field's response): 1.7 min on 16 vCPUs (AMD EPYC).", "pydefect, finite-size charge corrections, 14 runs: 2 to 4 s each on 4 vCPUs (AMD EPYC), summing to 37 s.", "Its runs, timed or not, include those on the perfect crystal, and the semilocal search for the defect's structures."]}}